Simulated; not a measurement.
{"formula": "BaP3", "space_group": "C2/m", "property": "relaxed structure and formation energy", "method": {"name": "r²SCAN", "program": "dft", "known_error": "On compounds other than oxides and halides in our tests, it missed measured formation enthalpies by 0.06 eV per atom and volumes by 1.6% on average. Its competing phases and elements may have used any of our builds. Put on one zero, their energies agreed within 0.13 meV per atom in nine of ten, but about one magnetic run in fifty ended in another state."}, "notes": ["A learned potential took the relaxation's first steps, and DFT finished it. No distortion of lower symmetry was looked for, except any that an order of spins or orbitals brings, so the crystal may be unstable against one.", "The hull is built from a list of measured and predicted phases of these elements, in the same method. Most of those were relaxed by a learned potential and then loosely by DFT, which in a few left the potential's cell as it was.", "A label such as P1 counts that element's sites, in the structure's order.", "A crystal with this formula and space group has been made, but this one began from another, predicted structure, and needn't have the same arrangement of atoms.", "The formation energy is relative to bcc Ba and black P (measured enthalpies usually start from red P or else from white P, which lies higher)."], "caution": "Some of these results are doubtful; see the notes after them.", "values": {"formation_energy_eV_per_atom": -0.803, "energy_above_hull_meV_per_atom": 34, "cohesive_energy_eV_per_atom": 3.85, "band_gap_eV": 0.14, "gap_is_direct": false, "least_direct_gap_eV": 0.27, "density_g_per_cm3": 3.88, "volume_Å3_per_atom": 24.66, "magnetic_order": "none", "dimensions_of_bonding": 3, "is_polar": false, "nearest_neighbours_Å": {"P–P": 2.2, "Ba–P": 3.19}, "neighbours": {"Ba": "9 P at 3.19 to 3.52 Å [1 more P at 3.64 Å]", "P1": "3 P (2 at 2.20 and 1 at 2.29 Å) and 1 Ba at 3.50 Å", "P2": "2 P at 2.20 and 2.24 Å (109° apart) and 4 Ba at 3.19 to 3.52 Å"}, "lowest_mixture_of_other_formulas": [{"formula": "Ba3P14", "space_group": "P2_1/c", "share_of_atoms": 0.531, "formation_energy_eV_per_atom": -0.629, "structure_is_from": "the Materials Project"}, {"formula": "BaP2", "space_group": "P2_1/c", "share_of_atoms": 0.469, "formation_energy_eV_per_atom": -1.002, "structure_is_from": "the Materials Project"}], "energy_above_that_mixture_meV_per_atom": 0}, "structure": {"cell": {"a": 9.752, "b": 7.433, "c": 5.946, "beta": 113.72}, "sites": [["Ba", "4i", 0.1615, 0, 0.3522], ["P", "4i", 0.4787, 0, 0.1759], ["P", "8j", 0.1412, 0.2482, 0.8345]], "relaxed_in": "r²SCAN", "before_relaxation": {"source": "a calculated one from the Alexandria database", "space_group": "C2/m", "cell": {"a": 9.795, "b": 7.469, "c": 5.963, "beta": 113.75}, "sites": [["Ba", "4i", 0.1624, 0, 0.3523], ["P", "4i", 0.4794, 0, 0.1773], ["P", "8j", 0.141, 0.2476, 0.8346]]}}, "notes_on_the_results": {"notes": ["With a gap as narrow as this crystal's, r²SCAN can put the wrong valley lowest, as it does in Ge.", "Through its 9 P, Ba shares faces with 2 Ba, edges with 6 Ba, and corners with 4 Ba.", "The crystal lies 34 meV per atom above another structure of this formula, one from the Materials Project in space group C2/m too but with its atoms arranged differently. That structure has a formation energy of −0.837 eV per atom and 25.0 Å³ per atom, and is listed with 8 atoms in its primitive cell. On its own mesh of k-points, that structure's gap is 0.9 eV in r²SCAN (a full calculation, which looks between those k-points, may find it up to 1 eV narrower, or closed).", "No moments survive from a start with parallel spins.", "The band gap is indirect, from Γ to the zone-boundary point k = (0, 0, 0.5). The least direct gap lies at the zone-boundary point k = (0, 0, 0.5). Here k is in the reciprocal axes of the conventional cell.", "In r²SCAN, a gap as narrow as this crystal's is often half the real one, or less."]}, "run_times": {"relaxation_and_ground_state": ["The learned potential PET-MAD, first guess at the structure, which DFT may not use (8 atoms): 11 s on 4 vCPUs (AMD EPYC).", "r²SCAN single point, 4 runs (8 atoms): from 7 s (75 k-points, light settings) to 9 s (75 k-points, spin-polarised, light settings) on 4 vCPUs (AMD EPYC), summing to 33 s.", "r²SCAN relaxation (8 atoms, 105 k-points, 8 steps): 7 s on 16 vCPUs (AMD EPYC).", "r²SCAN single point with band energies (8 atoms, 147 k-points, bands at 196 k-points): 10 s on 16 vCPUs (AMD EPYC).", "r²SCAN single point with band energies (8 atoms, 147 k-points, bands at 20 k-points): 10 s on 4 vCPUs (AMD EPYC).", "Together these used 8.1 vCPU-minutes."]}}